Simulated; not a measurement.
{"formula": "Zr3Au", "space_group": "Pm-3n", "property": "electron–phonon coupling and superconductivity", "method": {"name": "Harmonic phonons and their coupling to the electrons by linear response in PBEsol, with spin–orbit coupling, and then the isotropic Eliashberg equations, with an assumed μ* of 0.13, the conventional value (arXiv:cond-mat/9604124), which we take at the phonons' root mean square energy", "program": "dft", "known_error": "In our tests on 11 heavy superconductors it gave 0.4 to 3.4 times the measured transition temperatures, and typically 0.8 times."}, "notes": ["The mesh of phonons stands for a supercell 16 Å wide. The electrons' smearing of 0.4 eV, with which the phonons were calculated, can hide a weak charge-density wave. For the sums over the Fermi surface, the phonons and their coupling were interpolated onto a much denser mesh.", "Our own script gets the gap at 0 K, which is Δ and not 2Δ, from the isotropic transition by Mitrović's fit, the coherence length from that gap, and the penetration depth from λ and the plasma energy, as means over directions for a crystal without defects.", "It's in PBEsol since the DFT code's linear response in r²SCAN doesn't take spin–orbit coupling."], "caution": "Some of these results are doubtful; see the notes after them.", "values": {"electron_phonon_coupling_lambda": 0.64, "lambda_by_the_element_that_moves": {"Zr": 0.51, "Au": 0.13}, "three_lowest_branches_share_of_lambda_percent": 11, "most_strongly_coupled_share_of_the_zone_that_gives_half_of_lambda_percent": 45, "superconducting_temperature_K": 3.2, "superconducting_temperature_at_other_mu_star_K": {"0.10": 4.5, "0.16": 2.1}, "superconducting_temperature_anisotropic_K": 3.4, "superconducting_temperature_by_mcmillans_formula_K": 3.4, "superconducting_temperature_by_allen_and_dynes_formula_K": 3.5, "superconducting_gap_meV": 0.49, "gap_spread_percent": 35, "london_penetration_depth_nm": 67, "coherence_length_nm": 82, "sommerfeld_coefficient_with_phonon_enhancement_mJ_per_K2_per_mol_of_formula_units": 17, "states_of_both_spins_at_fermi_level_per_eV_per_atom": 1.09, "plasma_energy_eV": 3.8, "root_mean_square_fermi_speed_1e6_m_per_s": 0.32, "coupling_weighted_logarithmic_mean_phonon_energy_meV": 15, "coupling_weighted_root_mean_square_phonon_energy_meV": 16, "lambda_times_mean_square_phonon_energy_meV2": 170, "phonon_energy_below_which_half_of_lambda_lies_meV": 15, "highest_phonon_energy_meV": 30}, "measured": ["The measured superconducting critical temperature is 0.92 K (quoted by Alekseevskiĭ, Soviet Physics Uspekhi, 1968).", "Measured: superconducting temperature 0.9 K (A15).", "Measured: superconducting temperature 0.92 K."], "structure": {"cell": {"a": 5.508}, "sites": [["Zr", "6c", 0.25, 0, 0.5], ["Au", "2a", 0, 0, 0]], "relaxed_in": "r²SCAN", "starting_structure": "a measured one from the Crystallography Open Database"}, "ground_state": {"method": "r²SCAN", "program": "dft", "energy_above_hull_meV_per_atom": 0, "magnetic_order": "none"}, "notes_on_the_results": {"notes": ["The values aren't for the structure given, but for the one to which it relaxes again in PBEsol without spin–orbit coupling, where its volume is 3.2% smaller.", "The density of states is averaged over much less than 0.1 eV, and a mean over that range differs from it.", "The anisotropic transition temperature is from equations that let the gap vary over the Fermi surface, and follow the density of states away from the Fermi level. At a quarter of that temperature, the middle 90% of the states at the Fermi level have gaps of 0.44 to 0.62 meV, a spread of 35% of their mean.", "With an eighth of the points on the mesh for the Fermi surface, λ comes out 11% lower, and the transition 1.1 K lower. That is usually mostly the coarser mesh's own error, and no error bar. The full mesh's density of states is within 3% of the converged one. There were 2 runs, in which the phonons' mesh, the k-points and the Fermi surface's mesh stood for supercells of the following widths. At 16, 33 and 87 Å, the Fermi surface wasn't well resolved, and λ was 0.67. The run at 16, 33 and 120 Å gave this result. The phonons' own mesh wasn't refined. The phonons were calculated directly at none of the wavevectors that would double the primitive cell, so an instability there could be missed."]}, "run_times": {"this_property": ["PBEsol single point, 2 runs (8 atoms): 5 s (54 k-points) and 7 s (9×9×9 k-mesh) on 4 vCPUs (AMD EPYC).", "PBEsol relaxation (8 atoms, 256 k-points, 5 steps): 12 s on 4 vCPUs (AMD EPYC).", "PBEsol+SOC DFPT electron–phonon coupling with its ground state, Boltzmann resistivity and Eliashberg equations, 2 runs (8 atoms, 6×6×6 k-mesh, 3×3×3 q-mesh): 5.2 h (16×16×16 fine k- and q-mesh) and 5.7 h (22×22×22 fine k- and q-mesh) on 60 vCPUs (Intel Xeon).", "Together these used 655 vCPU-hours."]}}